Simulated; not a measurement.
{"formula": "Zr5S2", "space_group": "C2/c", "property": "orbital make-up of the electronic states", "method": {"name": "r²SCAN, with Löwdin's projections of the states", "program": "our DFT code", "known_error": "In our tests on 61 crystals, our DFT code and VASP agreed within 0.05 eV on a centre and 1 point on a share nine times in ten, but another choice of orbitals often changes a share by 10 to 60% of itself, and typically moves a centre by 0.1 eV, or by 0.3 for an early metal's d and 0.7 for a metal's p."}, "notes": ["Our DFT code projects the states on free atoms' orbitals, made orthogonal by Löwdin's method, and our own script averages over energy, so counts and shares are approximate.", "A shell's centre is the mean energy of the middle 80% of its filled states, over all its element's atoms, and its marks are the means around their 10% and 90% points. Its count includes its share of the bonds, so a formally empty shell has one too.", "Energies are from the Fermi level, and states are counted down to −17 eV. A shell may have gaps between its marks, so its centre is a mean and needn't be a level. Weight in a distant band can pull a mark far out, and the centre too.", "Densities of states are of both spins, and are converged to about 5%, except beside narrow peaks and in dips. Those at the Fermi level are averaged over about 0.1 eV, so beside a steep edge they take in its tail.", "The rest of the states lies in shells that aren't named, such as most elements' outer s, or in no orbital, as between the atoms. Most metals' empty p shells aren't projected on, so their neighbours' counts and shares take in part of that weight."], "values": {"filled_shells": {"Zr 4d": {"electrons_per_atom": 3.2, "centre_eV": -1.89, "lower_mark_eV": -6.6, "upper_mark_eV": -0.4}, "S 3p": {"electrons_per_atom": 4.4, "centre_eV": -6.02, "lower_mark_eV": -6.9, "upper_mark_eV": -4.8}}, "states_at_the_fermi_level_per_eV_per_atom": 0.56, "mean_states_per_eV_per_atom_in_ranges_from_the_fermi_level": {"−1.5 to 0 eV": 0.92, "−0.3 to 0 eV": 0.6, "0 to 0.3 eV": 0.61, "0 to 1.5 eV": 0.73}, "shares_at_the_fermi_level_percent": {"Zr 4d": 87, "S 3p": 2, "the rest": 10}, "states_at_the_fermi_level_per_eV_per_atom_of_its_element": {"Zr 4d": 0.69, "S 3p": 0.048}}, "structure": {"cell": {"a": 13.926, "b": 6.188, "c": 6.437, "beta": 97.58}, "sites": [["Zr", "4e", 0, 0.0897, 0.25], ["Zr", "8f", 0.0956, 0.4144, 0.9296], ["Zr", "8f", 0.2155, 0.1172, 0.2802], ["S", "8f", 0.1052, 0.2065, 0.5881]], "relaxed_in": "r²SCAN", "starting_structure": "a calculated one from the Alexandria database"}, "ground_state": {"method": "r²SCAN", "program": "our DFT code", "energy_above_hull_meV_per_atom": 58, "magnetic_order": "none"}, "notes_on_the_results": {"notes": ["Within 1.5 eV of the Fermi level the density of states, per eV and atom and averaged over about 0.1 eV, is highest (1.35) at −1.20 eV. It stays above half of that from −2.28 to −0.23 eV, which reaches beyond those 1.5 eV. Within 1.5 eV of the Fermi level it is lowest (0.55) at −0.05 eV."]}, "run_times": {"this_property": ["Our DFT code, r²SCAN single point with density of states (14 atoms, 294 k-points, 1,584-point k-mesh for the density of states): 72 s on 16 vCPUs (AMD EPYC)."]}}